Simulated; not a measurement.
{"formula": "FeP2O7", "space_group": "P-1", "property": "magnetic ordering temperature, exchange couplings and magnons", "method": {"name": "r²SCAN+U (U = 2.5 eV on Fe) fit to collinear orders' energies, with a classical Monte Carlo", "program": "The DFT code and UppASD 6.0.2", "known_error": "On oxides and fluorides with a U it was mostly too low, and came within a quarter of the measured ordering temperature for 7 of 9 in our first test but only 1 of 11 in a second, where it gave 0.1 to 2 times the measured one, and it was far too high for a ferromagnetic iodide."}, "notes": ["These values belong to the calculated collinear order, which may well not be the real one, and another order would have others.", "The couplings are from the energies of collinear orders, with the relaxed crystal held. 23 runs were made, in cells of up to 40 atoms. The k-meshes have 36 to 72 points.", "The model leaves out anisotropy, which can hold a collinear order against a small gain.", "The Curie–Weiss temperature is much rougher than an ordering temperature, and can have the wrong sign where couplings compete.", "A coupling's neighbours are the number of such pairs that an atom of its first site has, on average.", "With the same couplings, quantum spins S would have mean-field and Curie–Weiss temperatures (S + 1)/S times as large as these classical ones.", "With a U the couplings and magnons may still be too strong. Classical spins order too low, which can hide that in the temperature.", "The remaining notes are on the crystal's structure and ground state.", "In our tests on oxides, the gap in r²SCAN with a U missed measured ones by 0.5 eV on average, and was about as often too wide as too narrow.", "r²SCAN+U can choose the wrong magnetic order, or give one to a crystal that really has none."], "caution": "Some of these results are doubtful; see the notes after them.", "structure": {"cell": {"a": 6.33, "b": 6.556, "c": 6.862, "alpha": 91.84, "beta": 114.86, "gamma": 91.74}, "sites": [["Fe", "2i", 0.1075, 0.3496, 0.2111], ["P", "2i", 0.0875, 0.8473, 0.2866], ["P", "2i", 0.3352, 0.6185, 0.6669], ["O", "2i", 0.0561, 0.6654, 0.13], ["O", "2i", 0.1436, 0.0507, 0.2213], ["O", "2i", 0.1385, 0.1258, 0.6816], ["O", "2i", 0.2038, 0.6696, 0.7998], ["O", "2i", 0.2347, 0.4261, 0.5197], ["O", "2i", 0.3003, 0.8002, 0.5031], ["O", "2i", 0.4069, 0.3826, 0.1982]], "relaxed_in": "r²SCAN+U (U = 2.5 eV on Fe)", "starting_structure": "a calculated one from the Alexandria database"}, "values": {"neel_temperature_K": null, "mean_field_temperature_K": null, "curie_weiss_temperature_K": -60, "model_keeps_the_order": false, "magnon_bandwidth_meV": null, "mean_spins_with_what_they_induce_μB": {"Fe": 4.0}, "chief_couplings": [{"pair": "Fe–Fe", "distance_Å": 3.37, "neighbours": 1, "spins": "parallel", "J_meV": -2.8}, {"pair": "Fe–Fe", "distance_Å": 5.07, "neighbours": 1, "spins": "opposed", "J_meV": -7.6}, {"pair": "Fe–Fe", "distance_Å": 5.16, "neighbours": 1, "spins": "parallel", "J_meV": -4.2}, {"pair": "Fe–Fe", "distance_Å": 6.33, "neighbours": 2, "spins": "opposed", "J_meV": -3.7}, {"pair": "Fe–Fe", "distance_Å": 6.56, "neighbours": 2, "spins": "opposed", "J_meV": -1.7}, {"pair": "Fe–Fe", "distance_Å": 6.63, "neighbours": 1, "spins": "parallel", "J_meV": 8.1}, {"pair": "Fe–Fe", "distance_Å": 6.86, "neighbours": 2, "spins": "opposed", "J_meV": 0.8}]}, "ground_state": {"method": "r²SCAN+U", "program": "dft", "energy_above_hull_meV_per_atom": 120, "magnetic_order": "antiferromagnetic"}, "notes_on_the_results": {"notes": ["Some of its fitted couplings may be false, so none of these values can be relied on.", "They are fitted to E = −Σ J e·e over pairs of unit vectors, so a positive J favours parallel spins. There are 11 couplings, out to 7.1 Å, which take in those of longer bonds. Of the couplings, 4 are too small to tell from none, and taken as none. The fit misses the energies by 0.12 meV per spin, where those energies span 26 meV per spin. One of the orders lies 4.4 meV per spin below the calculated order.", "All of one atom's couplings add up to: Fe +17.8 meV. In such a sum each counts as positive where it favours this order. In the model, parallel spins lie 17 meV per spin above this order, with the structure held.", "Cooled in UppASD, the model ends in another collinear order, 4.4 meV per spin below this order. That gain is 33.2% of the cooled state's energy. In that state the Fe–Fe pairs at 3.37 Å that are parallel in this order have a mean cosine of −1.00, and the Fe–Fe pairs at 6.86 Å that are opposed in this order have a mean cosine of +1.00.", "In a classical Monte Carlo (UppASD) the cooled state orders at 61 K, against 103 K in mean field. Since that state isn't the collinear order that was calculated, neither of its temperatures is given as a value.", "The fit has strong couplings of opposite signs at about 6.6 Å. They may stand in for a longer bond that it lacks, in which case its ordering temperature and magnons may be far off.", "The remaining notes are on the crystal's structure and ground state.", "Another structure of this formula, one from the Materials Project in space group P2_1/c, lies 23 meV per atom below the crystal."]}, "run_times": {"this_property": ["r²SCAN+U single point, 23 runs (spin-polarised): from 12 s (20 atoms, 72 k-points) to 36 s (40 atoms, 36 k-points) on 16 vCPUs, summing to 7.5 min.", "UppASD, classical Heisenberg Monte Carlo temperature scan with the model's ground state (4 spins and 20 couplings per cell, supercells of some thousands of spins): 20 s on 16 vCPUs (Intel Xeon).", "Together these used 2.1 vCPU-hours."]}}